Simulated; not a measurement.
{"formula": "K3YV2O8", "space_group": "P-3m1", "property": "quasiparticle band gap", "method": {"name": "G₀W₀ from r²SCAN with the DFT code's correction for the incomplete basis, without phonons or spin–orbit coupling, but for the values that name the coupling", "program": "The DFT code, with the basis correction from", "known_error": "In our tests on 28 compounds of Ti, V or Cr, G₀W₀ from r²SCAN with the basis correction and the self-energy's diagonal alone missed 9 measured band gaps by 0.3 eV on average (by 6% in the median) and by 0.9 at worst, and was too wide in 7 and too narrow in 2. It lay from 0.27 eV below to 2.61 eV above the 19 measured optical gaps, which excitons can lower, and differed from them by 32% in the median. Spin–orbit coupling was included in 24 of those tests."}, "notes": ["For the gap with spin–orbit coupling, each band edge is moved as the coupling moves it in r²SCAN.", "Excitons absorb light below this gap: by some tens of meV in a covalent semiconductor, by up to several tenths of an eV in an oxide, and by 1 to 4 eV where molecular ions or separate groups, such as NO₂⁻ or VO₄³⁻, hold them.", "The remaining notes are on the crystal's structure and ground state.", "A real form can lie above another if it is made at high pressure or temperature. DFT can also misrank two forms, as r²SCAN puts rutile above anatase, and hcp Co above bcc."], "structure": {"cell": {"a": 5.919, "c": 7.523}, "sites": [["K", "1a", 0, 0, 0], ["K", "2d", "1/3", "2/3", 0.3178], ["Y", "1b", 0, 0, 0.5], ["V", "2d", "1/3", "2/3", 0.7608], ["O", "2d", "1/3", "2/3", 0.9794], ["O", "6i", 0.1751, 0.8249, 0.679]], "relaxed_in": "r²SCAN", "starting_structure": "a measured one from the Crystallography Open Database"}, "values": {"band_gap_eV": 5.81, "gap_type": "indirect", "valence_top_at": "M", "conduction_bottom_at": "Γ", "least_direct_gap_eV": 5.93, "least_direct_gap_at": "Γ", "numerical_error_eV": 0.25, "quasiparticle_weight_at_valence_top": 0.75, "quasiparticle_weight_at_conduction_bottom": 0.77, "gap_between_the_same_states_in_r²SCAN_eV": 3.8, "gap_between_the_same_states_with_bare_exchange_eV": 15.7, "band_gap_with_spin_orbit_eV": 5.8, "least_direct_gap_with_spin_orbit_eV": 5.91}, "ground_state": {"method": "r²SCAN", "program": "dft", "energy_above_hull_meV_per_atom": 6, "band_gap_eV": 3.8, "magnetic_order": "none"}, "notes_on_the_results": {"notes": ["On 36 k-points, with the screening and the empty bands cut off at 100 eV, G₀W₀'s gap is an unconverged 6.05 eV between the final edge states. Extrapolating the mesh, from 18 and 36 points, changes that by 0.00 eV. The DFT code's own correction for the incomplete basis, taken from two further runs on that finer mesh, one without it and one with it and with the program's own choice of bands and screening cutoff, changes it by −0.24 eV. The numerical error is about ±0.25 eV, mostly from the basis. The basis's share of that error isn't measured for this crystal, but is taken as 40% of the correction, and at least 0.25 eV.", "The compact d levels of V converge very slowly with the basis in GW, so where they form a band edge, the gap rests on the DFT code's correction for that basis, and may be off by a few tenths of an eV. Its accuracy isn't established for V, where the error may be larger.", "Spin–orbit coupling changes r²SCAN's gap by under 0.02 eV.", "As is usual, this G₀W₀ takes only the self-energy's diagonal, and linearises the quasiparticle equation. The weights Z are from the runs without the basis correction.", "The DFT code gives the quasiparticle levels and their correction for the basis, and our own scripts extrapolate them in k-points and interpolate them onto a denser mesh of k-points.", "The remaining notes are on the crystal's structure and ground state.", "The crystal lies 6 meV per atom above another structure of this formula, one built by analogy with a form of K₃NdV₂O₈, in space group P2_1/m."]}, "run_times": {"this_property": ["G₀W₀@r²SCAN quasiparticle energies with their ground state (14 atoms, 18 k-points, 574 bands, 100 eV screening cutoff): 42 s on 4 vCPUs (Intel Xeon).", "G₀W₀@r²SCAN quasiparticle energies with their ground state (14 atoms, 36 k-points, 574 bands, 100 eV screening cutoff): 23 s on 16 vCPUs (Intel Xeon).", "r²SCAN single point with band energies, 2 runs (14 atoms, 48 k-points): 6 s (bands at 1 k-point) and 11 s (bands at 8 k-points) on 4 vCPUs (Intel Xeon).", "G₀W₀@r²SCAN quasiparticle energies without the basis correction, with their ground state (14 atoms, 36 k-points, 574 bands, 100 eV screening cutoff): 32 s on 4 vCPUs (Intel Xeon).", "G₀W₀@r²SCAN quasiparticle energies with the basis correction, with their ground state (14 atoms, 36 k-points, 378 bands, 100 eV screening cutoff): 31 s on 4 vCPUs (Intel Xeon).", "r²SCAN+SOC single point with band energies (14 atoms, 48 k-points, with a search for the band edges over many further k-points): 16 s on 16 vCPUs (Intel Xeon).", "Together these used 19 vCPU-minutes."]}}